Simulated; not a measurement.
{"formula": "LiB2AsO6", "space_group": "R-3", "property": "spin–orbit splittings at the band edges", "method": {"name": "r²SCAN with spin–orbit coupling", "program": "dft", "known_error": "In our tests on 11 semiconductors with no atom heavier than tellurium, r²SCAN's split-off energies were typically 5% under the measured ones (in Carrier and Wei, arXiv:cond-mat/0403409), while its gaps are usually too narrow, and its spin splittings have had only one test against measurement (Sakano et al., arXiv:1205.3005)."}, "notes": ["The bands, and so the gap, were made self-consistent with spin–orbit coupling, with no atom moved.", "The crystal has an inversion, which with time reversal keeps every level twofold, so no band's spins are split.", "Coordinates of k are in the reciprocal axes of the conventional cell.", "The remaining notes are on the crystal's structure and ground state.", "The gap in r²SCAN is typically 20 to 30% too narrow, by our tests."], "values": {"r²SCAN_gap_without_the_coupling_eV": 4.48, "r²SCAN_gap_with_the_coupling_eV": 4.47, "valence_top_at": "Γ", "conduction_bottom_at": "zone-boundary point k = (0, 0, 1.5)", "valence_spin_splitting_meV": 0, "valence_spin_splitting_coefficient_α_eV_Å": 0, "conduction_spin_splitting_meV": 0, "conduction_spin_splitting_coefficient_α_eV_Å": 0}, "structure": {"cell": {"a": 4.548, "c": 14.531}, "sites": [["Li", "3a", 0, 0, 0], ["B", "6c", 0, 0, 0.2376], ["As", "3b", 0, 0, 0.5], ["O", "18f", 0.0152, 0.383, 0.9071]], "relaxed_in": "r²SCAN", "starting_structure": "a calculated one from the Alexandria database"}, "ground_state": {"method": "r²SCAN", "program": "dft", "energy_above_hull_meV_per_atom": 46, "magnetic_order": "none"}, "notes_on_the_results": {"notes": ["Without the coupling, neither edge is a threefold level that lies clear of the other bands, so no split-off energy is given."]}, "run_times": {"this_property": ["r²SCAN+SOC single point with band energies (10 atoms, 100 k-points, with a search for the band edges over many further k-points): 6 s on 16 vCPUs (Intel Xeon)."]}}